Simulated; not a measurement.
{"material": "Si₀.₈₄₃₇₅Ge₀.₁₅₆₂₅/Si₀.₅₃₁₂₅Ge₀.₄₆₈₇₅ on Si(001)", "family": "junctions of silicon, germanium and tin", "design": {"substrate": "Si", "face": "001", "first": "Si0.84375Ge0.15625", "second": "Si0.53125Ge0.46875"}, "junction": "Si₀.₈₄₃₇₅Ge₀.₁₅₆₂₅/Si₀.₅₃₁₂₅Ge₀.₄₆₈₇₅ on Si(001)", "substrate": "Si", "face": "001", "method": "VASP. Each layer is strained to the substrate's lattice and relaxed in r²SCAN+rVV10. Its band edges are HSE06's, plus the shift that spin–orbit coupling gives the valence edge in r²SCAN. A superlattice of the two, relaxed in r²SCAN, lines them up. An alloy's conduction edge is the centre of its lowest unfolded valley. Its valence edge comes from the centre of its cell's three top levels, split again by the standard three-band formula, with its parents' calculated splitting under this strain and the cell's own strength of spin–orbit coupling.", "check_against_measurements": {"summary": "Against 19 measured junctions on (001), the barrier for holes missed by 0.10 eV on average, which passed narrowly. Most were measured by only one laboratory each, 17 have pure silicon as one side, and only three differ in tin, by up to 10%. The four barriers for electrons all join silicon to alloys with at most 35% germanium, so those in germanium-rich or tin alloys are unchecked, as are junctions of germanium with its tin alloys, the (110) face and the gaps.", "properties": {"barrier for holes": {"bar": "met", "least_change_taken_as_resolved": "0.2 eV"}, "barrier for electrons": {"bar": "missed, with only four measured junctions against the six needed, though those were 0.05 eV off on average", "least_change_taken_as_resolved": "0.2 eV"}}}, "limits": "The atoms are at rest and the interfaces abrupt. Each layer is taken as coherent and uniform, whether or not it could be grown so. This method's gaps are mostly too small, by up to about 0.3 eV in cubic III–V compounds, 0.5 in cubic II–VI ones and 0.9 in ZnO, so it can close a narrow gap that is really open. Against the centre of the top levels in cells of 256 atoms, in r²SCAN without spin–orbit coupling, an alloy's valence edge was mostly within 0.04 eV, but up to 0.12 too low in alloys of very unlike anions, whose highest, partly localised level lay up to 0.18 above it. The small cell also mixes the valleys, so the conduction edge can lie 0.3 eV above the cell's lowest level, and is then uncertain by about 0.1.", "definition": "A barrier is the step in energy that a carrier meets in passing from the first layer into the second, as the mean of the superlattice's two interfaces. For electrons it is the second layer's conduction edge less the first's, and for holes the first layer's valence edge less the second's.", "barriers_eV": {"HSE06": {"electrons": 0.122, "holes": -0.298}, "HSE06 with spin–orbit coupling": {"electrons": 0.122, "holes": -0.324}}, "alignment_as_calculated": "of type II, with electrons in the first layer and holes in the second, whose edges lie 0.68 eV apart, though its smaller barrier is near enough to zero for the method's error to change the type", "first_layer": {"material": "Si0.84375Ge0.15625", "cell": "one special quasirandom structure of 32 atoms", "unstrained_a_by_Vegards_law_A": 5.466, "mean_strain_in_plane_percent": -0.62, "strain_along_growth_axis_percent": 0.35, "mean_tensile_stress_in_plane_GPa": -0.9, "mean_bond_lengths_A": {"Ge–Ge": 2.426, "Si–Ge": 2.383, "Si–Si": 2.349}, "band_gap_eV": {"HSE06": 1.032, "HSE06 with spin–orbit coupling": 1.001}, "HSE06_valleys_above_conduction_edge_eV": {"Δ": [0.0, 0.0, 0.09], "X": [0.11, 0.08, 0.19], "L": [0.95, 0.95, 0.95, 0.96], "Γ": [2.14]}, "splitting_of_top_two_valence_bands_from_its_parents_under_this_strain_eV": 0.038, "small_cells_own_highest_level_above_the_valence_edge_eV": -0.001, "structure_before_relaxing": {"cell_A": [[7.682, 0.0, 0.0], [0.0, 7.682, 0.0], [0.0, 0.0, 10.996]], "symbols": ["Si", "Si", "Si", "Si", "Si", "Si", "Si", "Si", "Si", "Si", "Si", "Ge", "Si", "Si", "Si", "Ge", "Ge", "Si", "Si", "Si", "Si", "Si", "Si", "Si", "Si", "Ge", "Si", "Si", "Si", "Si", "Si", "Ge"], "positions_A": [[0.0, 0.0, 0.687], [1.92, 0.0, 2.062], [1.92, 1.92, 3.436], [0.0, 1.92, 4.811], [0.0, 0.0, 6.185], [1.92, 0.0, 7.56], [1.92, 1.92, 8.934], [0.0, 1.92, 10.309], [0.0, 3.841, 0.687], [1.92, 3.841, 2.062], [1.92, 5.762, 3.436], [0.0, 5.762, 4.811], [0.0, 3.841, 6.185], [1.92, 3.841, 7.56], [1.92, 5.762, 8.934], [0.0, 5.762, 10.309], [3.841, 0.0, 0.687], [5.762, 0.0, 2.062], [5.762, 1.92, 3.436], [3.841, 1.92, 4.811], [3.841, 0.0, 6.185], [5.762, 0.0, 7.56], [5.762, 1.92, 8.934], [3.841, 1.92, 10.309], [3.841, 3.841, 0.687], [5.762, 3.841, 2.062], [5.762, 5.762, 3.436], [3.841, 5.762, 4.811], [3.841, 3.841, 6.185], [5.762, 3.841, 7.56], [5.762, 5.762, 8.934], [3.841, 5.762, 10.309]]}, "structure_after_relaxing": {"cell_A": [[7.682, 0.0, 0.0], [0.0, 7.682, 0.0], [0.0, 0.0, 10.97]], "symbols": ["Si", "Si", "Si", "Si", "Si", "Si", "Si", "Si", "Si", "Si", "Si", "Ge", "Si", "Si", "Si", "Ge", "Ge", "Si", "Si", "Si", "Si", "Si", "Si", "Si", "Si", "Ge", "Si", "Si", "Si", "Si", "Si", "Ge"], "positions_A": [[0.001, 0.024, 0.706], [1.9, 0.01, 2.082], [1.917, 1.923, 3.443], [0.004, 1.92, 4.811], [0.003, 0.027, 6.191], [1.924, 0.011, 7.537], [1.92, 1.921, 8.91], [0.004, 1.917, 10.282], [0.024, 3.817, 0.685], [1.923, 3.829, 2.06], [1.94, 5.758, 3.412], [0.003, 5.761, 4.809], [-0.0, 3.814, 6.185], [1.92, 3.83, 7.531], [1.916, 5.762, 8.864], [0.004, 5.765, 10.28], [3.841, 0.029, 0.702], [5.783, 0.011, 2.083], [5.765, 1.901, 3.464], [3.837, 1.917, 4.804], [3.837, 0.004, 6.17], [5.758, 0.011, 7.538], [5.762, 1.925, 8.916], [3.837, 1.94, 10.26], [3.817, 3.813, 0.679], [5.758, 3.831, 2.061], [5.741, 5.782, 3.433], [3.837, 5.765, 4.802], [3.841, 3.837, 6.164], [5.761, 3.83, 7.532], [5.766, 5.758, 8.869], [3.838, 5.74, 10.258]]}}, "second_layer": {"material": "Si0.53125Ge0.46875", "cell": "one special quasirandom structure of 32 atoms", "unstrained_a_by_Vegards_law_A": 5.534, "mean_strain_in_plane_percent": -1.84, "strain_along_growth_axis_percent": 1.13, "mean_tensile_stress_in_plane_GPa": -3.0, "mean_bond_lengths_A": {"Ge–Ge": 2.418, "Si–Ge": 2.378, "Si–Si": 2.341}, "band_gap_eV": {"HSE06": 0.856, "HSE06 with spin–orbit coupling": 0.799}, "HSE06_valleys_above_conduction_edge_eV": {"Δ": [0.0, 0.0, 0.25], "X": [0.15, 0.15, 0.34], "L": [0.63, 0.66, 0.66, 0.65], "Γ": [1.91]}, "splitting_of_top_two_valence_bands_from_its_parents_under_this_strain_eV": 0.087, "small_cells_own_highest_level_above_the_valence_edge_eV": 0.004, "structure_before_relaxing": {"cell_A": [[7.682, 0.0, 0.0], [0.0, 7.682, 0.0], [0.0, 0.0, 11.263]], "symbols": ["Ge", "Si", "Si", "Ge", "Ge", "Si", "Ge", "Si", "Ge", "Si", "Si", "Si", "Si", "Si", "Ge", "Ge", "Si", "Ge", "Si", "Si", "Si", "Ge", "Ge", "Ge", "Si", "Ge", "Si", "Ge", "Si", "Ge", "Ge", "Si"], "positions_A": [[0.0, 0.0, 0.704], [1.92, 0.0, 2.112], [1.92, 1.92, 3.52], [0.0, 1.92, 4.928], [0.0, 0.0, 6.336], [1.92, 0.0, 7.743], [1.92, 1.92, 9.151], [0.0, 1.92, 10.559], [0.0, 3.841, 0.704], [1.92, 3.841, 2.112], [1.92, 5.762, 3.52], [0.0, 5.762, 4.928], [0.0, 3.841, 6.336], [1.92, 3.841, 7.743], [1.92, 5.762, 9.151], [0.0, 5.762, 10.559], [3.841, 0.0, 0.704], [5.762, 0.0, 2.112], [5.762, 1.92, 3.52], [3.841, 1.92, 4.928], [3.841, 0.0, 6.336], [5.762, 0.0, 7.743], [5.762, 1.92, 9.151], [3.841, 1.92, 10.559], [3.841, 3.841, 0.704], [5.762, 3.841, 2.112], [5.762, 5.762, 3.52], [3.841, 5.762, 4.928], [3.841, 3.841, 6.336], [5.762, 3.841, 7.743], [5.762, 5.762, 9.151], [3.841, 5.762, 10.559]]}, "structure_after_relaxing": {"cell_A": [[7.682, 0.0, 0.0], [0.0, 7.682, 0.0], [0.0, 0.0, 11.193]], "symbols": ["Ge", "Si", "Si", "Ge", "Ge", "Si", "Ge", "Si", "Ge", "Si", "Si", "Si", "Si", "Si", "Ge", "Ge", "Si", "Ge", "Si", "Si", "Si", "Ge", "Ge", "Ge", "Si", "Ge", "Si", "Ge", "Si", "Ge", "Ge", "Si"], "positions_A": [[0.03, 0.03, 0.72], [1.945, -0.001, 2.129], [1.959, 1.923, 3.477], [0.014, 1.946, 4.864], [0.03, -0.029, 6.275], [1.949, 0.001, 7.67], [1.904, 1.925, 9.06], [0.017, 1.921, 10.491], [0.03, 3.811, 0.72], [1.949, 3.841, 2.124], [1.906, 5.757, 3.478], [0.016, 5.737, 4.865], [0.03, 3.868, 6.274], [1.926, 3.841, 7.649], [1.963, 5.758, 9.059], [0.015, 5.761, 10.49], [3.811, -0.028, 0.722], [5.735, -0.001, 2.13], [5.723, 1.924, 3.528], [3.826, 1.921, 4.897], [3.812, 0.028, 6.275], [5.731, 0.001, 7.671], [5.779, 1.926, 9.118], [3.824, 1.924, 10.543], [3.811, 3.869, 0.721], [5.731, 3.841, 2.124], [5.779, 5.757, 3.529], [3.828, 5.761, 4.898], [3.813, 3.814, 6.275], [5.758, 3.841, 7.647], [5.717, 5.757, 9.118], [3.822, 5.758, 10.54]]}}, "superlattice_before_relaxing": {"cell_A": [[7.682, 0.0, 0.0], [0.0, 7.682, 0.0], [0.0, 0.0, 33.244]], "symbols": ["Si", "Si", "Si", "Si", "Si", "Si", "Si", "Si", "Si", "Si", "Si", "Ge", "Si", "Si", "Si", "Ge", "Ge", "Si", "Si", "Si", "Si", "Si", "Si", "Si", "Si", "Ge", "Si", "Si", "Si", "Si", "Si", "Ge", "Si", "Si", "Si", "Si", "Si", "Si", "Si", "Ge", "Ge", "Si", "Si", "Si", "Si", "Ge", "Si", "Si", "Ge", "Si", "Si", "Ge", "Ge", "Si", "Ge", "Si", "Ge", "Si", "Si", "Si", "Si", "Si", "Ge", "Ge", "Si", "Ge", "Si", "Si", "Si", "Ge", "Ge", "Ge", "Si", "Ge", "Si", "Ge", "Si", "Ge", "Ge", "Si", "Ge", "Si", "Si", "Ge", "Ge", "Si", "Si", "Si", "Si", "Ge", "Si", "Si", "Si", "Ge", "Si", "Ge"], "positions_A": [[0.001, 0.024, 0.706], [1.9, 0.01, 2.082], [1.917, 1.923, 3.443], [0.004, 1.92, 4.811], [0.003, 0.027, 6.191], [1.924, 0.011, 7.537], [1.92, 1.921, 8.91], [0.004, 1.917, 10.282], [0.024, 3.817, 0.685], [1.923, 3.829, 2.06], [1.94, 5.758, 3.412], [0.003, 5.761, 4.809], [7.682, 3.814, 6.185], [1.92, 3.83, 7.531], [1.916, 5.762, 8.864], [0.004, 5.765, 10.28], [3.841, 0.029, 0.702], [5.783, 0.011, 2.083], [5.765, 1.901, 3.464], [3.837, 1.917, 4.804], [3.837, 0.004, 6.17], [5.758, 0.011, 7.538], [5.762, 1.925, 8.916], [3.837, 1.94, 10.26], [3.817, 3.813, 0.679], [5.758, 3.831, 2.061], [5.741, 5.782, 3.433], [3.837, 5.765, 4.802], [3.841, 3.837, 6.164], [5.761, 3.83, 7.532], [5.766, 5.758, 8.869], [3.838, 5.74, 10.258], [0.001, 0.024, 11.677], [1.9, 0.01, 13.052], [1.917, 1.923, 14.413], [0.004, 1.92, 15.781], [0.024, 3.817, 11.655], [1.923, 3.829, 13.03], [1.94, 5.758, 14.382], [0.003, 5.761, 15.78], [3.841, 0.029, 11.672], [5.783, 0.011, 13.053], [5.765, 1.901, 14.434], [3.837, 1.917, 15.774], [3.817, 3.813, 11.649], [5.758, 3.831, 13.031], [5.741, 5.782, 14.403], [3.837, 5.765, 15.773], [0.03, 0.03, 17.176], [1.945, 7.681, 18.584], [1.959, 1.923, 19.932], [0.014, 1.946, 21.319], [0.03, 7.653, 22.731], [1.949, 0.001, 24.126], [1.904, 1.925, 25.515], [0.017, 1.921, 26.946], [0.03, 3.811, 17.176], [1.949, 3.841, 18.579], [1.906, 5.757, 19.933], [0.016, 5.737, 21.321], [0.03, 3.868, 22.729], [1.926, 3.841, 24.104], [1.963, 5.758, 25.514], [0.015, 5.761, 26.946], [3.811, 7.654, 17.177], [5.735, 7.681, 18.586], [5.723, 1.924, 19.983], [3.826, 1.921, 21.352], [3.812, 0.028, 22.73], [5.731, 0.001, 24.126], [5.779, 1.926, 25.574], [3.824, 1.924, 26.998], [3.811, 3.869, 17.177], [5.731, 3.841, 18.58], [5.779, 5.757, 19.984], [3.828, 5.761, 21.354], [3.813, 3.814, 22.73], [5.758, 3.841, 24.102], [5.717, 5.757, 25.573], [3.822, 5.758, 26.996], [0.03, 0.03, 28.368], [1.945, 7.681, 29.777], [1.959, 1.923, 31.125], [0.014, 1.946, 32.512], [0.03, 3.811, 28.368], [1.949, 3.841, 29.772], [1.906, 5.757, 31.126], [0.016, 5.737, 32.513], [3.811, 7.654, 28.37], [5.735, 7.681, 29.778], [5.723, 1.924, 31.176], [3.826, 1.921, 32.545], [3.811, 3.869, 28.369], [5.731, 3.841, 29.772], [5.779, 5.757, 31.177], [3.828, 5.761, 32.547]]}, "superlattice_after_relaxing": {"cell_A": [[7.682, 0.0, 0.0], [0.0, 7.682, 0.0], [0.0, 0.0, 33.244]], "symbols": ["Si", "Si", "Si", "Si", "Si", "Si", "Si", "Si", "Si", "Si", "Si", "Ge", "Si", "Si", "Si", "Ge", "Ge", "Si", "Si", "Si", "Si", "Si", "Si", "Si", "Si", "Ge", "Si", "Si", "Si", "Si", "Si", "Ge", "Si", "Si", "Si", "Si", "Si", "Si", "Si", "Ge", "Ge", "Si", "Si", "Si", "Si", "Ge", "Si", "Si", "Ge", "Si", "Si", "Ge", "Ge", "Si", "Ge", "Si", "Ge", "Si", "Si", "Si", "Si", "Si", "Ge", "Ge", "Si", "Ge", "Si", "Si", "Si", "Ge", "Ge", "Ge", "Si", "Ge", "Si", "Ge", "Si", "Ge", "Ge", "Si", "Ge", "Si", "Si", "Ge", "Ge", "Si", "Si", "Si", "Si", "Ge", "Si", "Si", "Si", "Ge", "Si", "Ge"], "positions_A": [[0.006, -0.022, 0.701], [1.899, 0.002, 2.086], [1.911, 1.923, 3.437], [0.003, 1.921, 4.809], [0.003, 0.028, 6.189], [1.923, 0.013, 7.535], [1.918, 1.921, 8.91], [0.001, 1.918, 10.284], [0.03, 3.864, 0.677], [1.922, 3.838, 2.063], [1.945, 5.758, 3.423], [0.002, 5.761, 4.811], [7.681, 3.813, 6.184], [1.92, 3.829, 7.53], [1.914, 5.762, 8.861], [0.001, 5.765, 10.282], [3.837, 0.03, 0.704], [5.785, 0.003, 2.077], [5.771, 1.901, 3.451], [3.839, 1.917, 4.793], [3.838, 0.008, 6.168], [5.759, 0.013, 7.535], [5.763, 1.925, 8.913], [3.839, 1.941, 10.255], [3.811, 3.816, 0.679], [5.761, 3.838, 2.052], [5.738, 5.781, 3.436], [3.839, 5.765, 4.81], [3.842, 3.833, 6.163], [5.762, 3.829, 7.53], [5.767, 5.759, 8.865], [3.839, 5.74, 10.252], [-0.003, 0.026, 11.68], [1.903, 0.011, 13.046], [1.926, 1.922, 14.41], [0.009, 1.921, 15.762], [0.02, 3.815, 11.66], [1.929, 3.828, 13.024], [1.945, 5.758, 14.371], [0.009, 5.759, 15.758], [3.843, 0.03, 11.667], [5.777, 0.012, 13.059], [5.754, 1.899, 14.448], [3.828, 1.913, 15.803], [3.819, 3.813, 11.643], [5.751, 3.828, 13.038], [5.734, 5.782, 14.409], [3.827, 5.768, 15.779], [0.03, 0.029, 17.185], [1.951, 7.682, 18.581], [1.963, 1.925, 19.927], [0.015, 1.947, 21.313], [0.031, 7.65, 22.723], [1.95, 0.0, 24.124], [1.905, 1.925, 25.515], [0.019, 1.92, 26.948], [0.022, 3.81, 17.187], [1.959, 3.838, 18.564], [1.913, 5.754, 19.922], [0.017, 5.734, 21.307], [0.03, 3.869, 22.723], [1.925, 3.842, 24.102], [1.965, 5.758, 25.515], [0.017, 5.763, 26.946], [3.811, 7.673, 17.162], [5.729, 7.682, 18.584], [5.72, 1.923, 19.983], [3.825, 1.921, 21.352], [3.811, 0.028, 22.728], [5.731, 0.0, 24.125], [5.779, 1.926, 25.576], [3.824, 1.927, 27.006], [3.816, 3.848, 17.141], [5.718, 3.838, 18.577], [5.771, 5.756, 19.979], [3.826, 5.76, 21.353], [3.813, 3.813, 22.729], [5.759, 3.842, 24.101], [5.717, 5.756, 25.576], [3.821, 5.755, 27.004], [0.032, 0.031, 28.373], [1.946, 7.681, 29.783], [1.952, 1.918, 31.137], [0.012, 1.916, 32.54], [0.035, 3.812, 28.367], [1.939, 3.843, 29.79], [1.896, 5.765, 31.14], [0.014, 5.767, 32.552], [3.813, 7.653, 28.377], [5.737, 7.681, 29.785], [5.732, 1.925, 31.182], [3.83, 1.941, 32.535], [3.81, 3.87, 28.39], [5.745, 3.843, 29.78], [5.791, 5.759, 31.185], [3.831, 5.742, 32.533]]}, "run_times": ["r²SCAN+rVV10 relaxation of a strained layer in VASP, 2 runs (32 atoms): 696 to 1,197 s each on 16 vCPUs (AMD EPYC).", "r²SCAN and HSE06 levels of a strained layer in VASP, 2 runs (32 atoms): 755 to 1,871 s each on 16 vCPUs (AMD EPYC).", "r²SCAN levels of a strained layer, without and with spin–orbit coupling, in VASP, 2 runs (32 atoms): 309 to 416 s each on 16 vCPUs (AMD EPYC, Intel Xeon).", "r²SCAN relaxation of the superlattice in VASP (96 atoms): 624 s on 60 vCPUs (AMD EPYC)."]}